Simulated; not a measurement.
{"formula": "CaAuSb", "space_group": "P6_3mc", "property": "surface energy and work function", "of": {"face": "(0 0 0 1)", "terminations": ["half a plane of Ca, with Au at 1.71 Å beneath it as cut", "half a plane of Ca, with Sb at 1.86 Å beneath it as cut"]}, "method": {"name": "r²SCAN on a slab", "program": "dft", "known_error": "In our r²SCAN tests, work functions were 0.2 eV too low on average and up to 0.7 (37 faces of 16 crystals), and five elements' mean surface energies within 21% of measurement; compounds' are untested."}, "notes": ["The surface stress is rough: in our test on one face of a metal, it went from 0.8 to 1.9 N/m with the mesh and the thickness.", "The cut leaves half of one plane on each side, and a face that ends in a whole plane can have very different values.", "The cut breaks 16.0 Ca–Au (3.19 to 3.54 Å) and 16.0 Ca–Sb (3.27 to 3.45 Å) bonds per nm², for the two new faces together.", "The slab's two sides differ, so its energy and stress are their means, and any pair of numbers is in the order of the terminations.", "The slab is bare and stoichiometric. A learned potential (PET-OMat) chose its cut and starting positions, from which r²SCAN relaxed it, with its middle held. A reconstruction may have been missed, and no other thickness was tried.", "The values leave out spin–orbit coupling."], "values": {"mean_surface_energy_J_per_m2": 0.75, "work_function_eV": [1.65, 2.03], "mean_tensile_surface_stress_averaged_over_directions_N_per_m": -0.2, "outer_atoms_move_out_from_slab_middle_A": [{"Ca": -0.42}, {"Ca": -0.45}]}, "structure": {"cell": {"a": 4.652, "c": 8.045}, "sites": [["Ca", "2a", 0, 0, 0], ["Au", "2b", "1/3", "2/3", 0.2132], ["Sb", "2b", "1/3", "2/3", 0.7688]], "relaxed_in": "r²SCAN", "starting_structure": "a calculated one from the Materials Cloud three-dimensional crystals database, as copied in the data set Massive Atomic Diversity", "slab": {"atoms": 24, "thickness_A": 16.1, "surface_cell": {"a": 4.65, "b": 8.06, "gamma": 90.0}}}, "ground_state": {"method": "r²SCAN", "program": "dft", "energy_above_hull_meV_per_atom": 0, "magnetic_order": "none"}, "notes_on_the_results": {"notes": ["Another cut of this face gives 1.03 J/m², as the mean of its two sides."]}, "run_times": {"this_property": ["The learned potential PET-OMat, first guess at the structure, which DFT may not use (6 atoms): 9 s on 4 vCPUs (AMD EPYC).", "The learned potential PET-OMat, screening and relaxations of candidate slabs, 3 runs (at most 112 atoms): from 30 s (1 face) to 4.6 min (13 faces) on 16 vCPUs (AMD EPYC), summing to 6.1 min.", "r²SCAN relaxation in a fixed cell, 6 runs (cell with vacuum): from 18 s (12 atoms, 64 k-points, 6 steps) to 5.5 min (60 atoms, 16 k-points, 8 steps) on 16 vCPUs (AMD EPYC), summing to 9.7 min.", "r²SCAN single point, 7 runs: from 33 s (12 atoms, 756 k-points) to 3.9 min (60 atoms, 30 k-points, cell with vacuum) on 16 vCPUs (AMD EPYC), summing to 8.7 min.", "r²SCAN single point, 4 runs: from 20 s (6 atoms, 1,296 k-points) to 1.9 min (6 atoms, 1,380 k-points) on 4 vCPUs (AMD EPYC), summing to 4.2 min.", "r²SCAN single point with band energies (24 atoms, 84 k-points, bands at 22 k-points, cell with vacuum): 76 s on 16 vCPUs (AMD EPYC).", "Together these used 7.2 vCPU-hours.", "These runs were for 6 cuts of its faces together."]}}